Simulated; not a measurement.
{"formula": "YAl3(BO3)4", "space_group": "R32", "property": "the elastic constants, and the bulk, shear and Young's moduli", "method": {"name": "small strains, starting from the crystal as relaxed in rev-vdW-DF2", "program": "VASP 6.6.1", "run_in": "rev-vdW-DF2", "as_run": ["These runs relaxed the crystal again, and strained it, with the PAW file Y_sv.", "VASP strained the relaxed crystal, in rev-vdW-DF2."], "by_quantity": ["bulk modulus: rev-vdW-DF2, Hill's mean"], "in_general": "The cell is strained slightly along each independent direction, its atoms are relaxed, and the elastic constants are read from the stresses, in the ground state's own method and magnetic order. The moduli are Hill's means for a dense polycrystal at 0 K. They say how a perfect crystal gives at first, and nothing of when it yields or breaks. Our DFT code, VASP or ABINIT gives the forces and stresses, and our own scripts fit the constants to them. Outside our DFT code they also relax the atoms, and they correct VASP's stress for its cutoff."}, "notes": ["VASP strained the relaxed crystal, in rev-vdW-DF2."], "structure": {"cell": {"a": 9.333, "c": 7.243}, "sites": [["Y", "3a", 0, 0, 0], ["Al", "9d", 0.4447, 0, 0], ["B", "3b", 0, 0, 0.5], ["B", "9e", 0.5566, 0, 0.5], ["O", "9e", 0.1488, 0, 0.5], ["O", "9e", 0.4082, 0, 0.5], ["O", "18f", 0.0327, 0.8164, 0.1876]], "relaxed_in": "rev-vdW-DF2", "starting_structure": "a calculated one from the Materials Project"}, "values": {"bulk_modulus_in_GPa": 193, "shear_modulus_in_GPa": 85, "Young's_modulus_in_GPa": 222}, "notes_on_the_results": {"notes": ["Elastic constants in GPa (atoms relaxed under strains of about 1%, x along a and y in the plane of a and b): C₁₁ = 392, C₁₂ = 200, C₁₃ = 94.0, C₃₃ = 258, C₄₄ = 70.2, C₁₄ = 25.3.", "A polycrystal, by Hill's mean: bulk modulus 193 GPa, shear modulus 84.7 GPa, Young's modulus 222 GPa, Poisson's ratio 0.31.", "These runs relaxed the crystal again, and strained it, with the PAW file Y_sv. The structure given here is from a relaxation with Y_sv_GW, and its volume is within 0.1% of theirs."]}, "run_times": {"this_calculation": ["VASP, rev-vdW-DF2 single point for the elastic constants, 2 runs (20 atoms): 39 s (3×3×3 k-mesh, spin-polarised, light settings) and 54 s (5×5×5 k-mesh) on 32 vCPUs.", "VASP, rev-vdW-DF2 relaxation for the elastic constants (20 atoms, 3×3×3 k-mesh, 3 steps): 80 s on 32 vCPUs (AMD EPYC).", "The learned potential PET-OMat, finite-difference Hessian to precondition DFT's relaxation for the elastic constants, 5 runs (20 atoms): 13 to 17 s each on 4 vCPUs, summing to 72 s.", "VASP, rev-vdW-DF2 relaxation in a fixed cell for the elastic constants, 5 runs (20 atoms, 100 k-points): from 55 s (2 steps) to 3.0 min (3 steps) on 32 vCPUs, summing to 11 min.", "Together these used 7.7 vCPU-hours."]}}